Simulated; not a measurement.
{"formula": "FeTiO3", "space_group": "R-3", "property": "how the gap and the moments change with volume and pressure", "method": {"name": "a calculation under pressure, starting from the crystal as relaxed in r²SCAN+D3", "program": "our DFT code", "run_in": "r²SCAN+D3", "as_run": ["Our DFT code calculated the response to pressure, in r²SCAN+D3."], "in_general": "The crystal is held at 2% less and more volume, or 1% if its gap is narrow, with its shape and atoms relaxed, in the ground state's own method and magnetic order. The gap is that method's own, and not a hybrid's. No slope counts where the two sides differ widely, as when another band edge or spin state takes over. Our DFT code or VASP gives each cell's forces, stress, moments and levels. Our DFT code relaxes the atoms, and our own scripts do so for VASP, whose stress they correct for its cutoff. They also choose the cells and take differences.", "caveats": ["The ground state's runs didn't search the filling of the open d or f shell, so a state of lower energy, perhaps with a gap, may have been missed."]}, "notes": ["Our DFT code calculated the response to pressure, in r²SCAN+D3."], "structure": {"cell": {"a": 5.072, "c": 13.704}, "sites": [["Fe", "6c", 0, 0, 0.149], ["Ti", "6c", 0, 0, 0.3501], ["O", "18f", 0.0136, 0.3626, 0.9197]], "relaxed_in": "r²SCAN+D3", "starting_structure": "a measured one from the Crystallography Open Database"}, "values": {"gap's_slope_with_the_logarithm_of_the_volume_in_eV": 0.39, "gap's_slope_with_pressure_in_meV_per_GPa": -1.9, "least_direct_gap's_slope_with_the_logarithm_of_the_volume_in_eV": -0.05, "growth_of_the_moments_for_1%_more_volume_in_%": -0.08, "bulk_modulus_under_hydrostatic_pressure_in_GPa": 206}, "notes_on_the_results": {"notes": ["Under pressure: with 1% less and more volume (steps of 0.01 in ln V), and the shape and atoms relaxed, in the same magnetic order, the pressure changes by +2.11 and −2.01 GPa, which is a bulk modulus of 206 GPa. Each 1% of volume changes a by 0.27% and c by 0.45%.", "The r²SCAN+D3 gap changes by −4 meV when squeezed and by +4 meV when stretched, so dE/d ln V is 0.39 eV and dE/dP is −1.9 meV per GPa.", "The least direct gap changes by +1 meV when squeezed and by 0 meV when stretched, so its dE/d ln V is −0.05 eV and its dE/dP is 0.3 meV per GPa.", "The integral of the spin density's size, which is 0.84 μB per atom, changes by +0.07% when squeezed and by −0.09% when stretched, so d ln m/d ln V is −0.08. The net moment doesn't change."]}, "run_times": {"this_calculation": ["Our DFT code, r²SCAN+D3 relaxation in a fixed cell, 5 runs (10 atoms, 10×10×10 k-mesh, spin-polarised): from 25 s (1 step) to 73 s (6 steps) on 16 vCPUs (AMD EPYC), summing to 4.2 min.", "Our DFT code, r²SCAN+D3 single point with band energies, 3 runs (10 atoms, 10×10×10 k-mesh, bands at 393 k-points, spin-polarised): 25 to 48 s each on 16 vCPUs, summing to 1.8 min.", "Together these used 96 vCPU-minutes."]}}